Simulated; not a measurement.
{"defect": "Ge in place of Si", "passivant": "H", "place": "2.5 Å into the amorphous SiO₂ from interface 1, amorphous InGaZnO₄ under amorphous SiO₂", "stack": "amorphous SiO₂ on amorphous InGaZnO₄ (model 2)", "series": ["H beside an impurity on one Si site of amorphous SiO₂ (at Si156) in a stack of amorphous SiO₂ on amorphous InGaZnO₄ (model 2), by the impurity"], "model": "The clean cell has 245 atoms and is 11.0 × 11.0 Å in the plane. It repeats 14 Å of amorphous InGaZnO₄ and 13 Å of amorphous SiO₂, with no vacuum. The periodic stack has 14 Å of amorphous InGaZnO₄ and 13 Å of amorphous SiO₂, with two abrupt interfaces and no hydrogen. Both glasses were melted and quenched together, with walls to keep their cations from mixing, on the learned potential NEP89, and then annealed on the learned potential PET-MAD, while a restraint kept the layers from polarising along the normal. This one was chosen from 8 that r²SCAN relaxed, by their energies, gaps, built-in fields and odd coordinations. r²SCAN aged it by keeping whichever of 280 local disturbances lowered it, and relaxed its atoms and its period at a fixed area. It is one model of many possible local structures.", "method": "Plane-wave PAW DFT in our DFT code, with waves that fade out about a cutoff of 510 eV and end at 561, the one k-point (¼, ¼, ¼) and 0.01 eV of Gaussian smearing. The meta-GGA r²SCAN and the screened hybrid HSE06 each relaxed all the atoms, at a fixed lattice. The learned potential PET-MAD, which knows no charge, relaxed 48 starts of the bare defect and 78 with the passivant, and proposed their forms. Rough neutral single points, and then the relaxed states' orbitals, suggested which charges could be stable with the Fermi level between about -1.3 and 4.2 eV on HSE06's scale below. No charge past ±4 was tried, nor past ±2 in a cell that differs from the clean one only by an O atom or an added H. r²SCAN relaxed the likeliest forms, and any that were built by rule, with the charge 0 or −1 when bare and +1 or 0 with the passivant. In each charge that the bare defect or the passivated one held, it also relaxed any new form among the lowest two that another learned potential found from those forms and 32 or more distortions. For the bare and the passivated defect that search had two rounds, whose starts and forms are counted together, repeats included. The second had more and other distortions, and handed up to twice as many forms to r²SCAN. HSE06 relaxed the lowest of them, and further starts. Each charge's lowest state was then solved again with a free spin and a search for lower electronic states. A charge counts only if it stays at the defect, and its periodic images are removed by this study's own solution of Komsa and Pasquarello's model for layered dielectrics. The single points are only of the charges that HSE06 holds. So small a cell can't show a shallow level. A layer's band edges are calculated apart, in the same functional on a k-mesh, and lined up by the potential at its inner atoms. They are the bulk material's, and lack a thin layer's confinement, though a monolayer's are those of the lone sheet. A crystal's have r²SCAN's shift from spin–orbit coupling, which nothing else has, and a glass's lie in the tails of its bands. No energy has vibrations or temperature.", "known_errors": "Against 10 measured activation energies of H₂'s reaction with dangling bonds and of the H's loss, with zero-point terms, HSE06 was 0.35 eV off on average (16% of their size). That missed our marks, but beat predicting no change between like cases. The others' mean misses were: HISS 0.36 eV (17%), r²SCAN 0.39 eV (18%). At the Si and Ge of a channel, its barriers counted from H₂ in the gas were on average 0.33 eV too low (21%), and its energies to free an H atom 0.48 eV too high (18%). Some of the measured barriers count from H₂ dissolved in the oxide, which could move that first error by 0.1 eV (6%) either way. Those are all in Si, SiGe, SiC or SiO₂, and no other material's, passivant's or step's energy was checked. r²SCAN's anharmonic X–H stretches were on average 2.6% from 12 measured ones, some of them on free surfaces. That failed our check, as it did no better between like cases than predicting no change. Against 10 measured levels of dangling bonds at Si and SiC under SiO₂, HSE06 was 0.58 eV off on average (28% of the gap). That failed our check, as it did no better between like cases than predicting no change. On Si its +1/0 levels were on average 0.31 eV too low (28%), and its 0/−1 levels 0.13 eV too high (12%). On SiC those of a C adatom over a second-layer C, which may not be the measured centre, were 2.01 eV too high (62%). Against 46 measured levels of main-group defects in bulk crystals, placed in the middle of such stacks' channels, HSE06 gave a value for 43, and was 0.13 eV off on average (7% of the gap). That missed our marks, but beat predicting no change between like cases. Against 24 measured levels of transition metals placed likewise, HSE06 was 0.18 eV off on average (13% of the gap). That passed our check. Against 9 measured levels in insulators, which are less surely assigned, HSE06 gave a value for 7, and was 0.54 eV off on average (8% of the insulator's calculated gap), mostly too low. That missed our marks, but beat predicting no change between like cases. Against 36 measured valence offsets at insulators, HSE06 was 0.73 eV off on average (36% of their size), mostly too low. That missed our marks, but beat predicting no change between like cases. HSE06's isotropic hyperfine couplings were a median of 22% from 9 measured ones. That missed our marks, but beat predicting no change between like cases. This stack's HSE06 barrier for holes from amorphous InGaZnO₄ into amorphous SiO₂, as a mean over its interfaces, is 0.48 eV (30%) under one laboratory's measurement. A 4×4 k-mesh moved r²SCAN's formation energies of seven defects by up to 0.03 eV (about 1%) in a stack on Si that is 12 Å wide, and a Si vacancy's by 0.18 eV (about 5%) in one of 11 Å. The search for forms had one round unless the method says two, and it can miss a lower one, above all in a glass. After one round, a harder search put some charge over 0.1 eV lower in r²SCAN in 18 of 70 random defects, by 0.55 eV on average (19% of those formation energies) and up to 1.3. After two, a third round did so in 8 of 50 others, by 0.47 eV on average (23% of those formation energies) and up to 1.0. A state with fewer than two unpaired electrons had our DFT code's light search for lower electronic states, and its standard one lowered none of 180 such states. In 139 defects, VASP's r²SCAN levels on the same structures differed by 0.02 eV on average (0.8% of the first layer's HSE06 gap). In 73 cases drawn at random, a wider search from another seed found a passivated form over 0.1 eV lower in r²SCAN for 21, by up to 3.44 eV (74% of its binding energy). In 69 cases, VASP's r²SCAN binding energy on the same structures differed by 0.03 eV on average (0.5%).", "notes": ["The lone interstitial: In HSE06's charge +1 it brings the new bond O196–H246.", "Bare: None of the other charges that were tried gave HSE06 a deep level in that range. This cell can't show a shallow level.", "Bare: The defect may have further levels in its own layer's wider gap, since a charge whose orbital lies in the bands of amorphous InGaZnO₄ can't be kept on it here.", "With the passivant: Other charges were tried only in r²SCAN, which gave none that HSE06 took up. This cell can't show a shallow level.", "With the passivant: The defect may have further levels in its own layer's wider gap, since a charge whose orbital lies in the bands of amorphous InGaZnO₄ can't be kept on it here.", "With the passivant: In charge +1 it lies 0.9 Å into the amorphous SiO₂ from interface 1, amorphous InGaZnO₄ under amorphous SiO₂."], "conventions": "Edges, levels and orbitals count from each functional's own valence edge of amorphous InGaZnO₄, where that layer comes nearest to the bare defect, though a lone interstitial inside that layer counts from the edge at its own place. A built-in field makes that edge vary with depth, which moves any energy that changes the charge. A binding energy is what it takes to remove the passivant, and a reaction energy is negative where passivation gives energy off. An energy at an edge or at mid-gap has the Fermi level there in amorphous InGaZnO₄, and each defect in its lowest held charge. Atoms keep their numbers in the clean stack, added ones follow those, and z runs across the layers. Each near atom is at its periodic image nearest the defect, so a bond may cross the cell's edge. An IAO charge is an atom's charge in our DFT code's intrinsic atomic orbitals.", "band_edges_eV": {"HSE06": {"amorphous InGaZnO₄": {"valence": 0.0, "conduction": 2.62}, "amorphous SiO₂": {"valence": -1.33, "conduction": 6.14}}, "HISS": {"amorphous InGaZnO₄": {"valence": 0.0, "conduction": 3.55}, "amorphous SiO₂": {"valence": -1.49, "conduction": 7.05}}, "TASK": {"amorphous InGaZnO₄": {"valence": 0.0, "conduction": 2.47}, "amorphous SiO₂": {"valence": -1.55, "conduction": 6.94}}, "r²SCAN": {"amorphous InGaZnO₄": {"valence": 0.0, "conduction": 1.51}, "amorphous SiO₂": {"valence": -1.31, "conduction": 5.05}}}, "binding_energy_eV": {"against a free H atom": {"at the valence edge": {"HSE06": 5.05, "HISS": 5.61, "r²SCAN": 4.23}, "at mid-gap": {"HSE06": 3.74, "HISS": 3.84, "r²SCAN": 3.48}, "at the conduction edge": {"HSE06": 2.43, "HISS": 2.06, "r²SCAN": 2.72}}, "against interstitial H, as found at one place 5.0 Å into the amorphous SiO₂": {"at the valence edge, where HSE06 gives that the charge +1": {"HSE06": 0.58, "r²SCAN": 0.57}, "at mid-gap, where HSE06 gives that the charge +1": {"HSE06": 0.58, "r²SCAN": 0.57}, "at the conduction edge, where HSE06 gives that the charge +1": {"HSE06": 0.58, "r²SCAN": 0.57}}}, "reaction_energy_at_mid-gap_eV": {"exchanging atoms with H₂ molecules": {"HSE06": -1.48, "HISS": -1.57, "r²SCAN": -1.15}}, "effect on the gap of amorphous InGaZnO₄": {"bare, it is neutral across the gap; with the passivant, it has the charge +1 across the gap, as a fixed charge or an ionised donor": ["HSE06", "HISS", "r²SCAN"]}, "lowest_held_charges_as_the_Fermi_level_rises_through_that_gap": {"bare": {"HSE06": ["0"], "HISS": ["0"], "TASK": ["0"], "r²SCAN": ["0"]}, "passivated": {"HSE06": ["+1"], "HISS": ["+1"], "r²SCAN": ["+1"]}}, "charge_transition_levels_eV": {"bare": "No deep level was found.", "passivated": "No deep level was found."}, "agreement_of_the_functionals": {"spread_of_the_binding_energy_at_mid-gap": "0.36 eV, or 10% of HSE06's binding energy", "all_give_the_reaction_with_the_elements_one_sign": true, "all_give_one_effect_on_the_gap": true}, "bare_at_mid-gap_in_HSE06": [{"charge": "0", "net_spin_moment_mu_B": 0, "atoms": [{"atom": "Ge246", "bonds_angstrom": {"O104": 1.724, "O177": 1.727, "O102": 1.728, "O136": 1.73}, "bond_angles_degrees": [100.9, 107.1, 111.0, 111.0, 112.0, 115.0], "iao_charge": 1.7}], "new_bonds_angstrom": {"O102–Ge246": 1.73, "O104–Ge246": 1.72, "O136–Ge246": 1.73, "O177–Ge246": 1.73}, "largest_move_of_a_host_atom_angstrom": {"within 5 Å": 0.17, "beyond": 0.08}, "included_correction_for_periodic_images_eV": 0.0}], "passivated_in_HSE06": [{"charge": "+1", "net_spin_moment_mu_B": 0, "atoms": [{"atom": "Ge246", "bonds_angstrom": {"O104": 1.718, "O102": 1.722, "O136": 1.731, "O177": 1.734}, "bond_angles_degrees": [101.4, 103.5, 110.0, 111.5, 115.2, 115.5], "iao_charge": 1.7}, {"atom": "H247", "bonds_angstrom": {"O224": 0.985}, "iao_charge": 0.39}, {"atom": "In29", "bonds_angstrom": {"O90": 1.994, "O181": 2.077, "O82": 2.098, "O234": 2.116, "O75": 2.372}, "iao_charge": 1.25, "iao_charge_in_the_clean_stack": 1.25}, {"atom": "O224", "bonds_angstrom": {"H247": 0.985, "Si154": 1.708, "Zn44": 2.048}, "bond_angles_degrees": [106.2, 111.0, 142.7], "iao_charge": -0.89, "iao_charge_in_the_clean_stack": -1.04}, {"atom": "In32", "bonds_angstrom": {"O82": 2.04, "O126": 2.089, "O105": 2.129, "O107": 2.222, "O222": 2.409}, "iao_charge": 1.21, "iao_charge_in_the_clean_stack": 1.21}, {"atom": "O234", "bonds_angstrom": {"Ga5": 1.869, "Zn44": 1.941, "In29": 2.116}, "bond_angles_degrees": [102.4, 109.9, 129.2], "iao_charge": -0.94, "iao_charge_in_the_clean_stack": -0.92}, {"atom": "In34", "bonds_angstrom": {"O98": 2.009, "O78": 2.13, "O222": 2.145, "O183": 2.196, "O192": 2.295}, "iao_charge": 1.3, "iao_charge_in_the_clean_stack": 1.29}, {"atom": "O82", "bonds_angstrom": {"In32": 2.04, "In29": 2.098, "In40": 2.119}, "bond_angles_degrees": [100.9, 114.7, 128.9], "iao_charge": -0.82, "iao_charge_in_the_clean_stack": -0.81}], "new_bonds_angstrom": {"In29–O75": 2.37, "O102–Ge246": 1.72, "O104–Ge246": 1.72, "O136–Ge246": 1.73, "O177–Ge246": 1.73, "O224–H247": 0.98}, "broken_bonds_angstrom": {"In29–O224": 3.72, "In32–O234": 2.68, "In34–O82": 3.07}, "largest_move_of_a_host_atom_angstrom": {"within 5 Å": 0.89, "beyond": 0.47}, "included_correction_for_periodic_images_eV": 0.04, "near_atoms_angstrom": {"O224": [-0.72, 0.04, -1.26], "Si154": [-0.92, -1.23, -0.13], "O136": [0.14, -1.09, 1.07], "O177": [1.84, 0.88, 0.28], "H247": [-1.63, 0.33, -1.51], "Ge246": [1.63, -0.33, 1.51], "O218": [-2.37, -0.86, 0.47], "Zn44": [0.69, 1.19, -2.19], "O98": [-0.82, -2.6, -0.9], "O90": [2.46, -1.55, -1.12], "O102": [1.72, 0.25, 3.13], "O104": [2.94, -1.43, 1.47], "O120": [-3.39, 1.03, -1.47], "Si149": [3.18, -2.25, 0.11], "O234": [1.2, 0.11, -3.71], "In28": [-2.77, 2.83, -0.65], "O106": [-0.39, 2.5, -3.14], "In29": [2.01, -1.73, -3.05], "Si160": [1.09, 1.66, 3.6], "O82": [0.21, -2.48, -3.83], "In34": [-1.97, -3.75, -2.07], "In32": [-1.08, -1.06, -4.52], "O126": [-2.62, 0.28, -4.08], "O192": [-3.86, -2.8, -1.19], "Ga6": [-3.49, 1.6, -3.25], "O222": [-2.65, -2.76, -3.85], "Ga5": [2.31, 0.54, -5.15], "O181": [2.75, -3.57, -3.67], "O75": [3.55, -0.83, -4.61], "O107": [-0.82, 0.71, -5.83], "O78": [-1.06, -5.43, -3.01], "In40": [0.89, -4.24, -4.79], "O183": [-3.64, -5.04, -2.69], "O105": [-2.01, -1.67, -6.34]}}], "hydrogen's_vibrations_in_r²SCAN": {"charge": "+1", "stretches_with_only_that_bond's_atoms_moving_per_cm": [{"bond": "O224–H247", "length_angstrom": 0.989, "with_H": {"harmonic": 3292, "anharmonic_fundamental": 2986}, "with_D": {"harmonic": 2397, "anharmonic_fundamental": 2237}}], "harmonic_modes_of_its_H_with_all_other_atoms_held_per_cm": [728, 1180, 3197], "their_zero_point_energy_eV": {"H": 0.316, "D": 0.224}}, "higher_forms_with_the_passivant": {"charge +1": {"r²SCAN": [{"eV_higher": 0.22, "net_spin_moment_mu_B": 0, "new_bonds_angstrom": {"In29–O98": 2.46, "O102–Ge246": 1.72, "O104–Ge246": 1.72, "O136–Ge246": 1.75, "O177–Ge246": 1.76, "O224–H247": 1.01}, "broken_bonds_angstrom": {"In29–O224": 3.35}}, {"eV_higher": 0.59, "net_spin_moment_mu_B": 0, "new_bonds_angstrom": {"O102–Ge246": 1.94, "O102–H247": 0.99, "O104–Ge246": 1.74, "O136–Ge246": 1.71, "O177–Ge246": 1.7}}, {"eV_higher": 0.69, "net_spin_moment_mu_B": 0, "new_bonds_angstrom": {"O102–Ge246": 1.72, "O104–Ge246": 1.85, "O104–H247": 0.99, "O136–Ge246": 1.71, "O177–Ge246": 1.7}}, {"eV_higher": 0.8, "net_spin_moment_mu_B": 0, "new_bonds_angstrom": {"In36–O192": 2.35, "O102–Ge246": 1.72, "O104–Ge246": 1.7, "O136–Ge246": 1.87, "O136–H247": 0.97, "O177–Ge246": 1.7}, "broken_bonds_angstrom": {"In34–O192": 3.04}}, {"eV_higher": 1.15, "net_spin_moment_mu_B": 0, "new_bonds_angstrom": {"O102–Ge246": 1.72, "O104–Ge246": 1.71, "O136–Ge246": 1.71, "O177–Ge246": 1.87, "O177–H247": 0.99}}]}}, "charges_tried_and_not_held_with_the_passivant": {"r²SCAN": {"0": "an electron lay in the stack's own empty states, wholly or in part"}}, "run_times": ["r²SCAN relaxation in our DFT code, 46 runs (245 to 246 atoms): 64 to 1,097 s each on 16 vCPUs (AMD EPYC, AMD EPYC 9755, AMD EPYC 9R45, Intel Xeon, Intel Xeon 6975P-C, Intel Xeon Platinum 8488C).", "search of the defect's forms with the learned potential PET-MAD, 6 runs (245 to 246 atoms): 165 to 832 s each on 16 vCPUs (AMD EPYC, Intel Xeon).", "r²SCAN single point with a search for lower states in our DFT code, 8 runs (245 to 246 atoms): 119 to 498 s each on 16 vCPUs (AMD EPYC, Intel Xeon).", "r²SCAN rough single points on the proposed forms in our DFT code, 13 runs (245 to 246 atoms): 78 to 307 s each on 16 vCPUs (AMD EPYC, AMD EPYC 9755, Intel Xeon, Intel Xeon 6975P-C).", "relaxations with a learned potential, and not DFT, 11 runs (245 to 246 atoms): 7 to 15 s each on one shared H100.", "HSE06 relaxation in our DFT code, 2 runs (245 to 246 atoms): 499 to 503 s each on 16 vCPUs (AMD EPYC, Intel Xeon).", "HSE06 single point with a search for lower states in our DFT code, 4 runs (245 to 246 atoms): 36 to 48 s each on one H200.", "HSE06 relaxation in our DFT code (245 atoms): 20 s on one H100.", "HSE06 relaxation in our DFT code (245 atoms): 1,675 s on 32 vCPUs (AMD EPYC 9755).", "HSE06 single point with a search for lower states in our DFT code, 2 runs (245 to 246 atoms): 37 to 42 s each on one H100.", "HISS single point with a search for lower states in our DFT code (245 atoms): 1,195 s on 32 vCPUs (Intel Xeon).", "HISS single point with a search for lower states in our DFT code (245 atoms): 61 s on one H200.", "TASK single point with a search for lower states in our DFT code, 2 runs (245 atoms): 170 to 883 s each on 16 vCPUs (AMD EPYC, Intel Xeon).", "r²SCAN single point with a search for lower states in our DFT code (246 atoms): 13 s on one H100.", "HISS single point with a search for lower states in our DFT code (246 atoms): 67 s on one H100.", "r²SCAN relaxation in our DFT code (245 atoms): 14 s on one H100.", "r²SCAN displacements of hydrogen in our DFT code (246 atoms): 663 s on 16 vCPUs (Intel Xeon).", "HSE06 relaxation in our DFT code, 4 runs (246 atoms): 18 to 33 s each on one H200."]}